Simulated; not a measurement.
{"formula": "Cs2AuBrF8", "space_group": "Immm", "property": "spin–orbit splittings at the band edges", "method": {"name": "r²SCAN with spin–orbit coupling", "program": "dft", "known_error": "In our tests on 11 semiconductors with no atom heavier than tellurium, r²SCAN's split-off energies were typically 5% under the measured ones (in Carrier and Wei, arXiv:cond-mat/0403409), while its gaps are usually too narrow, and its spin splittings have had only one test against measurement (Sakano et al., arXiv:1205.3005)."}, "notes": ["The bands, and so the gap, were made self-consistent with spin–orbit coupling, with no atom moved.", "The crystal has an inversion, which with time reversal keeps every level twofold, so no band's spins are split.", "Coordinates of k are in the reciprocal axes of the conventional cell.", "The remaining notes are on the crystal's structure and ground state.", "In our tests on compounds of Rh, Ir, Pd, Pt or Au with oxygen or a halogen, the gap in r²SCAN was typically 30 to 50% narrower than HSE06's, which may itself be too wide."], "values": {"r²SCAN_gap_without_the_coupling_eV": 2.74, "r²SCAN_gap_with_the_coupling_eV": 2.79, "valence_top_at": "near k = (0.47, 0, 0.04)", "conduction_bottom_at": "near k = (0.17, 0, 1)", "valence_spin_splitting_meV": 0, "valence_spin_splitting_coefficient_α_eV_Å": 0, "conduction_spin_splitting_meV": 0, "conduction_spin_splitting_coefficient_α_eV_Å": 0}, "structure": {"cell": {"a": 5.413, "b": 6.723, "c": 12.59}, "sites": [["Cs", "4i", 0, 0, 0.2179], ["Au", "2b", 0, 0.5, 0.5], ["Br", "2d", 0.5, 0, 0.5], ["F", "4g", 0, 0.2155, 0], ["F", "4j", 0.5, 0, 0.3472], ["F", "8l", 0, 0.3021, 0.3886]], "relaxed_in": "r²SCAN", "starting_structure": "a calculated one, made by putting other elements into a structure from the Materials Project or the Crystallography Open Database and relaxing it with the learned potential PET-OMat"}, "ground_state": {"method": "r²SCAN", "program": "dft", "energy_above_hull_meV_per_atom": 0, "magnetic_order": "none"}, "notes_on_the_results": {"notes": ["Without the coupling, neither edge is a threefold level that lies clear of the other bands, so no split-off energy is given."]}, "run_times": {"this_property": ["r²SCAN+SOC single point with band energies (12 atoms, 48 k-points, with a search for the band edges over many further k-points): 14 s on 16 vCPUs (Intel Xeon)."]}}